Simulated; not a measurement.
{"material": "amorphous Nb₀.₉Zr₀.₁O₂.₄₅ on monolayer WS₂", "family": "amorphous insulators on monolayer channels", "design": {"channel": "WS2", "host": "Nb", "guest": "Zr", "share": 0.1, "nitrogen": 0}, "what": "one periodic stack of amorphous Nb₀.₉Zr₀.₁O₂.₄₅ and monolayer WS₂, with two interfaces", "formula": "Nb28W12Zr3H8O80S24", "method": "A stack is periodic, with one perfect trigonal prismatic sheet of 12 formula units between the two faces of a film of the insulator. The film was melted and quenched alone by the learned potential PET-MAD, with every mass set to 25 u, and four hydrogens on each face, which extra anions balance (two H₂O in an oxide). Restraints kept it within 21 Å, the anions apart, and each hydrogen on an anion near its face. That potential, with D3's dispersion, laid the sheet on the film and set the stack's height. Then r²SCAN+rVV10 relaxed its atoms for up to about eight steps at Γ, and r²SCAN at one other k-point lined up the sheet and the film's middle by the potentials at their atoms. The insulator's edges are medians over 6 cells of the glass alone, which PET-MAD quenched and r²SCAN relaxed. They are from PBE0 with 1/ε∞ of exact exchange, in one snapshot of PET-MAD's zero-point and 300 K vibrations. The sheet is cut from the 2H crystal, as r²SCAN+rVV10 relaxes that. Its edges are the free sheet's in HSE06, each moved as spin–orbit coupling moves r²SCAN's. The code is our DFT code, but for the crystal, the spin–orbit shifts and the glass's ε∞, which are VASP's.", "check_against_measurements": {"summary": "This method failed its check, against 20 barriers for holes by photoemission on MoS₂ and WS₂ of one or more layers. A change of insulator was 1.31 eV off (root mean square), where 0.5 was allowed and predicting no change gives 1.28. The values were 1.0 eV off, and the worst, one each of TiO₂ and ZnO, 2.5 eV. Three changes of channel on silica were 0.95 eV off, against 0.57. Six conduction edges by internal photoemission were from 0.4 eV too low to 1.4 eV too high. These figures are from before hydrogen was tethered to the anions in the melt. The channel's gap, which the barrier for electrons subtracts, is unchecked, as are the density, the permittivity and the bonds.", "properties": {}}, "caveats": ["The barriers rest on the dipoles of the film's faces, which the potential and the assumed amount of hydrogen set, and the standard errors leave that out. The potential feels no long-range field, and nothing keeps a film unpolarised. So a stack's barriers are for the film's middle, between faces whose own can differ by 2 eV. An insulator that is grown on a sheet may meet it quite differently, and its screening of the sheet's gap isn't included.", "A stack has a gap if r²SCAN gives it over 0.3 eV at its one k-point. The others are averaged in, and the mean is unsound if they are the majority.", "By our own rule, a cell is partly crystallised if its cations' strongest Bragg peak is over half a perfect crystal's. Glassy ones have 0.15 to 0.4 of it, and some lie between.", "The hybrid's gaps of these glasses can miss those of real films by about 2 eV either way. Silica's is 9.9 eV against a measured 8.9 (Afanas'ev and Stesmans, 2000).", "The quick quench leaves defects in some films, such as molecules of water, or silicon with under four anions."], "this_stack": {"electron_barrier_ev": -0.217, "hole_barrier_ev": 3.506, "r2scan_gap_at_one_k_point_ev": 1.207}, "mean_of_all_stacks": {"electron_barrier_ev": 0.109, "hole_barrier_ev": 3.181, "percent_with_a_gap": 100.0}, "partly_crystallised": false, "strongest_bragg_peak_of_the_cations": 0.247, "closest_pair_across_without_hydrogen": {"atoms": "S–O", "angstrom": 2.96}, "hydrogens_on_no_anion": 0, "oxygens_with_two_or_more_hydrogens": 2, "quench_ps": 15.0, "structure_from_learned_potential": {"lattice_angstrom": [[10.97, 0.0, 0.0], [-5.485, 9.5, 0.0], [0.0, 0.0, 26.229]], "sites_fractional": [["W", 0.1801, 0.6752, 0.0567], ["S", 0.8471, 0.3411, 0.9966], ["S", 0.8454, 0.3399, 0.1159], ["W", 0.3473, 0.0075, 0.056], ["S", 0.0136, 0.674, 0.9969], ["S", 0.0129, 0.6748, 0.1159], ["W", 0.1799, 0.1741, 0.0562], ["S", 0.8466, 0.8399, 0.9961], ["S", 0.846, 0.8412, 0.115], ["W", 0.347, 0.5071, 0.0564], ["S", 0.0145, 0.1757, 0.9963], ["S", 0.0125, 0.1731, 0.1152], ["W", 0.5128, 0.8402, 0.0556], ["S", 0.18, 0.5085, 0.9982], ["S", 0.18, 0.5076, 0.116], ["W", 0.5129, 0.3409, 0.0558], ["S", 0.1802, 0.0074, 0.9967], ["S", 0.1809, 0.0076, 0.1151], ["W", 0.6795, 0.6736, 0.0557], ["S", 0.3457, 0.3404, 0.9967], ["S", 0.3463, 0.3403, 0.1158], ["W", 0.8474, 0.0074, 0.0552], ["S", 0.5126, 0.6734, 0.9966], ["S", 0.5139, 0.675, 0.1155], ["W", 0.6802, 0.1744, 0.0557], ["S", 0.3459, 0.8404, 0.9966], ["S", 0.3481, 0.8421, 0.1157], ["W", 0.8462, 0.5071, 0.0563], ["S", 0.5132, 0.1742, 0.9963], ["S", 0.5135, 0.175, 0.1151], ["W", 0.013, 0.8405, 0.0561], ["S", 0.6795, 0.507, 0.9963], ["S", 0.679, 0.5074, 0.1155], ["W", 0.0125, 0.3404, 0.0566], ["S", 0.6796, 0.0071, 0.9959], ["S", 0.6813, 0.0067, 0.1138], ["O", 0.613, 0.8702, 0.5014], ["Nb", 0.1314, 0.5832, 0.3193], ["Nb", 0.5926, 0.8804, 0.7814], ["O", 0.6336, 0.0167, 0.5813], ["O", 0.7166, 0.5087, 0.5014], ["O", 0.0048, 0.4405, 0.2726], ["O", 0.2958, 0.6294, 0.4421], ["O", 0.3176, 0.2786, 0.6268], ["Nb", 0.2973, 0.5171, 0.502], ["O", 0.9392, 0.6277, 0.5581], ["O", 0.5553, 0.7083, 0.4059], ["O", 0.7153, 0.1716, 0.304], ["O", 0.5565, 0.3858, 0.7045], ["Nb", 0.796, 0.9369, 0.4843], ["O", 0.7564, 0.1963, 0.655], ["O", 0.0351, 0.5102, 0.3791], ["Nb", 0.8267, 0.1743, 0.7364], ["O", 0.1356, 0.8562, 0.5002], ["O", 0.3256, 0.654, 0.3264], ["O", 0.5715, 0.2902, 0.2672], ["O", 0.9937, 0.1335, 0.6046], ["O", 0.2576, 0.6735, 0.5316], ["Nb", 0.3224, 0.6675, 0.684], ["O", 0.3529, 0.2907, 0.3706], ["O", 0.8691, 0.8304, 0.5128], ["Nb", 0.3619, 0.2338, 0.6886], ["O", 0.2912, 0.4665, 0.7968], ["O", 0.8065, 0.6815, 0.4249], ["Nb", 0.1664, 0.1957, 0.5774], ["O", 0.3513, 0.1103, 0.4556], ["O", 0.8852, 0.1045, 0.5148], ["O", 0.3418, 0.3912, 0.4646], ["O", 0.0823, 0.4, 0.4734], ["Zr", 0.2543, 0.9525, 0.3362], ["O", 0.1647, 0.4131, 0.8856], ["Zr", 0.5471, 0.0006, 0.6511], ["Nb", 0.2203, 0.2848, 0.3048], ["Nb", 0.5107, 0.0872, 0.2685], ["O", 0.159, 0.3892, 0.3443], ["O", 0.4635, 0.1358, 0.3502], ["Nb", 0.2252, 0.7528, 0.4604], ["Nb", 0.4964, 0.8125, 0.3576], ["O", 0.7887, 0.2821, 0.529], ["O", 0.6147, 0.2311, 0.4579], ["O", 0.2301, 0.0366, 0.6908], ["O", 0.8397, 0.159, 0.2136], ["O", 0.5686, 0.0432, 0.2079], ["O", 0.7376, 0.2806, 0.7431], ["Nb", 0.0316, 0.3433, 0.4097], ["O", 0.4707, 0.738, 0.7297], ["Nb", 0.6543, 0.3329, 0.5328], ["O", 0.1725, 0.5718, 0.7324], ["O", 0.6911, 0.3817, 0.6035], ["Nb", 0.2631, 0.2055, 0.437], ["O", 0.1102, 0.2668, 0.2437], ["O", 0.1811, 0.1335, 0.5095], ["O", 0.8898, 0.8329, 0.3317], ["O", 0.0024, 0.2452, 0.7032], ["Nb", 0.642, 0.1829, 0.3966], ["Nb", 0.8926, 0.2329, 0.2741], ["O", 0.1379, 0.9951, 0.3949], ["Nb", 0.9859, 0.57, 0.6195], ["O", 0.6427, 0.8291, 0.322], ["O", 0.4595, 0.636, 0.5368], ["O", 0.8693, 0.5072, 0.6783], ["O", 0.1585, 0.0882, 0.3107], ["Nb", 0.6887, 0.3413, 0.6786], ["O", 0.1949, 0.0207, 0.589], ["O", 0.6611, 0.99, 0.7114], ["O", 0.6246, 0.5522, 0.3348], ["Nb", 0.8995, 0.6757, 0.4925], ["O", 0.2072, 0.3734, 0.5542], ["O", 0.3225, 0.0293, 0.2607], ["O", 0.3484, 0.8751, 0.6873], ["Nb", 0.9869, 0.007, 0.3617], ["O", 0.0219, 0.6305, 0.4578], ["O", 0.4536, 0.4891, 0.8943], ["Nb", 0.4013, 0.5779, 0.8533], ["Nb", 0.2105, 0.895, 0.6443], ["O", 0.7846, 0.0471, 0.7917], ["O", 0.5003, 0.1572, 0.6654], ["O", 0.6848, 0.3646, 0.3659], ["O", 0.2624, 0.2729, 0.7354], ["O", 0.3949, 0.9156, 0.4961], ["O", 0.0361, 0.9979, 0.2136], ["O", 0.4406, 0.9194, 0.3095], ["Nb", 0.4565, 0.8161, 0.5511], ["O", 0.0798, 0.1888, 0.4127], ["Zr", 0.8454, 0.1925, 0.5835], ["O", 0.3435, 0.6919, 0.8913], ["Nb", 0.1716, 0.395, 0.7386], ["Nb", 0.3003, 0.0183, 0.5269], ["O", 0.5721, 0.7279, 0.8243], ["O", 0.1307, 0.7498, 0.3076], ["O", 0.5752, 0.9834, 0.3977], ["Nb", 0.5326, 0.3502, 0.3285], ["O", 0.9971, 0.3175, 0.7868], ["O", 0.4626, 0.2038, 0.5444], ["O", 0.4823, 0.9286, 0.8097], ["O", 0.4634, 0.778, 0.6223], ["O", 0.275, 0.8389, 0.3968], ["O", 0.3563, 0.9275, 0.5869], ["O", 0.0254, 0.7738, 0.6465], ["O", 0.292, 0.484, 0.6767], ["O", 0.8393, 0.2323, 0.4061], ["O", 0.9762, 0.4031, 0.6022], ["O", 0.3941, 0.3825, 0.2796], ["O", 0.8305, 0.9383, 0.4119], ["O", 0.9428, 0.1256, 0.3208], ["Nb", 0.7109, 0.7152, 0.3734], ["O", 0.1801, 0.6716, 0.6332], ["H", 0.1166, 0.9968, 0.2283], ["H", 0.0824, 0.1793, 0.2242], ["H", 0.6704, 0.0755, 0.2035], ["H", 0.959, 0.9396, 0.236], ["H", 0.1575, 0.4541, 0.9177], ["H", 0.1627, 0.3272, 0.8953], ["H", 0.36, 0.7779, 0.8749], ["H", 0.9991, 0.344, 0.8219]]}, "structure_after_r2scan": {"lattice_angstrom": [[10.97, 0.0, 0.0], [-5.485, 9.5, 0.0], [0.0, 0.0, 26.229]], "sites_fractional": [["W", 0.1961, 0.6826, 0.0547], ["S", 0.8632, 0.3487, 0.9945], ["S", 0.862, 0.3483, 0.1143], ["W", 0.3636, 0.0151, 0.0543], ["S", 0.0296, 0.6816, 0.9945], ["S", 0.0289, 0.6816, 0.1145], ["W", 0.1963, 0.1815, 0.0548], ["S", 0.863, 0.8476, 0.9941], ["S", 0.862, 0.8479, 0.1137], ["W", 0.3632, 0.5144, 0.0547], ["S", 0.0308, 0.1827, 0.9944], ["S", 0.0286, 0.1811, 0.114], ["W", 0.5287, 0.8475, 0.054], ["S", 0.1963, 0.5157, 0.9959], ["S", 0.196, 0.515, 0.1146], ["W", 0.5292, 0.3481, 0.0544], ["S", 0.1964, 0.0151, 0.9947], ["S", 0.1974, 0.0144, 0.1139], ["W", 0.6957, 0.6814, 0.054], ["S", 0.3619, 0.3471, 0.9952], ["S", 0.3629, 0.3478, 0.1148], ["W", 0.8633, 0.0147, 0.0537], ["S", 0.5286, 0.6807, 0.9944], ["S", 0.5298, 0.6818, 0.1142], ["W", 0.6962, 0.1817, 0.054], ["S", 0.3622, 0.8485, 0.9945], ["S", 0.3634, 0.8486, 0.1144], ["W", 0.8626, 0.515, 0.0544], ["S", 0.5295, 0.1819, 0.9943], ["S", 0.53, 0.1822, 0.114], ["W", 0.0293, 0.848, 0.0544], ["S", 0.6957, 0.5145, 0.9944], ["S", 0.6959, 0.5152, 0.1141], ["W", 0.0288, 0.348, 0.0547], ["S", 0.6957, 0.0145, 0.994], ["S", 0.6967, 0.0138, 0.1127], ["O", 0.6097, 0.8657, 0.5033], ["Nb", 0.1273, 0.5803, 0.3209], ["Nb", 0.5815, 0.8765, 0.7825], ["O", 0.6297, 0.0145, 0.5821], ["O", 0.715, 0.5074, 0.5021], ["O", 0.0024, 0.4401, 0.2744], ["O", 0.2979, 0.6281, 0.4417], ["O", 0.3121, 0.2739, 0.6274], ["Nb", 0.2999, 0.5125, 0.5004], ["O", 0.9351, 0.6247, 0.5589], ["O", 0.5561, 0.7074, 0.4099], ["O", 0.7142, 0.1671, 0.3063], ["O", 0.5458, 0.3814, 0.7052], ["Nb", 0.7936, 0.9345, 0.4853], ["O", 0.7485, 0.1937, 0.656], ["O", 0.0316, 0.5061, 0.3808], ["Nb", 0.8152, 0.1693, 0.7366], ["O", 0.1338, 0.8546, 0.5002], ["O", 0.3216, 0.6498, 0.3288], ["O", 0.5722, 0.2863, 0.2692], ["O", 0.9902, 0.1307, 0.605], ["O", 0.2564, 0.6708, 0.5314], ["Nb", 0.3113, 0.6635, 0.6842], ["O", 0.3544, 0.2883, 0.3722], ["O", 0.8698, 0.8312, 0.5139], ["Nb", 0.3523, 0.2284, 0.6902], ["O", 0.2748, 0.463, 0.7939], ["O", 0.8094, 0.683, 0.4262], ["Nb", 0.1631, 0.193, 0.5776], ["O", 0.3516, 0.1036, 0.4549], ["O", 0.8824, 0.1029, 0.5152], ["O", 0.3405, 0.3864, 0.4644], ["O", 0.0847, 0.4008, 0.4745], ["Zr", 0.2547, 0.9484, 0.3371], ["O", 0.1382, 0.4201, 0.8811], ["Zr", 0.5392, 0.9984, 0.6515], ["Nb", 0.2222, 0.2849, 0.3065], ["Nb", 0.5132, 0.0839, 0.2706], ["O", 0.1572, 0.3863, 0.3466], ["O", 0.4656, 0.1348, 0.3518], ["Nb", 0.2232, 0.748, 0.4622], ["Nb", 0.4893, 0.806, 0.3616], ["O", 0.7905, 0.2829, 0.5304], ["O", 0.6158, 0.2297, 0.4594], ["O", 0.2227, 0.0312, 0.6912], ["O", 0.8405, 0.1582, 0.2155], ["O", 0.5691, 0.0348, 0.2114], ["O", 0.7225, 0.2738, 0.7433], ["Nb", 0.0313, 0.3405, 0.411], ["O", 0.4548, 0.7325, 0.7312], ["Nb", 0.6538, 0.3314, 0.5326], ["O", 0.1548, 0.5662, 0.7287], ["O", 0.689, 0.3794, 0.6037], ["Nb", 0.2595, 0.1951, 0.4369], ["O", 0.1083, 0.2683, 0.247], ["O", 0.1843, 0.1328, 0.5094], ["O", 0.8854, 0.8315, 0.3333], ["O", 0.9888, 0.2343, 0.7024], ["Nb", 0.6431, 0.1799, 0.3978], ["Nb", 0.8931, 0.2325, 0.2752], ["O", 0.1389, 0.9952, 0.3959], ["Nb", 0.9767, 0.5658, 0.6212], ["O", 0.6347, 0.8214, 0.3251], ["O", 0.4568, 0.6308, 0.538], ["O", 0.8608, 0.5026, 0.6802], ["O", 0.1568, 0.088, 0.3124], ["Nb", 0.6793, 0.3379, 0.6794], ["O", 0.1899, 0.0167, 0.589], ["O", 0.6496, 0.9846, 0.7118], ["O", 0.6224, 0.5484, 0.338], ["Nb", 0.8993, 0.6754, 0.4931], ["O", 0.2056, 0.3689, 0.5537], ["O", 0.3236, 0.027, 0.2637], ["O", 0.3408, 0.8724, 0.6873], ["Nb", 0.9845, 0.0064, 0.3624], ["O", 0.02, 0.6267, 0.4591], ["O", 0.423, 0.4839, 0.8937], ["Nb", 0.3796, 0.5765, 0.852], ["Nb", 0.2017, 0.8898, 0.6442], ["O", 0.7725, 0.0442, 0.7922], ["O", 0.4926, 0.1548, 0.6649], ["O", 0.687, 0.3631, 0.3678], ["O", 0.2467, 0.265, 0.7345], ["O", 0.394, 0.9136, 0.497], ["O", 0.0496, 0.018, 0.211], ["O", 0.4371, 0.9152, 0.313], ["Nb", 0.4535, 0.8118, 0.5521], ["O", 0.0768, 0.1833, 0.4144], ["Zr", 0.8421, 0.1906, 0.5854], ["O", 0.3252, 0.6964, 0.8869], ["Nb", 0.1584, 0.3896, 0.7367], ["Nb", 0.3003, 0.0165, 0.5276], ["O", 0.5556, 0.7225, 0.8246], ["O", 0.1266, 0.7476, 0.3101], ["O", 0.5734, 0.9806, 0.4004], ["Nb", 0.5337, 0.3461, 0.3304], ["O", 0.9828, 0.3193, 0.7843], ["O", 0.4607, 0.2006, 0.5444], ["O", 0.4706, 0.9258, 0.8096], ["O", 0.4575, 0.7754, 0.6229], ["O", 0.2747, 0.8349, 0.3989], ["O", 0.3516, 0.9252, 0.5874], ["O", 0.0158, 0.7699, 0.6474], ["O", 0.2828, 0.4801, 0.6762], ["O", 0.8391, 0.228, 0.4081], ["O", 0.9719, 0.3999, 0.6054], ["O", 0.3955, 0.3787, 0.281], ["O", 0.8292, 0.9368, 0.4134], ["O", 0.9389, 0.1223, 0.3228], ["Nb", 0.7086, 0.7133, 0.3751], ["O", 0.173, 0.6726, 0.6317], ["H", 0.1244, 0.0038, 0.2241], ["H", 0.0839, 0.1832, 0.2259], ["H", 0.6685, 0.0663, 0.2029], ["H", 0.9634, 0.9425, 0.2251], ["H", 0.1332, 0.4674, 0.9118], ["H", 0.1326, 0.3343, 0.8935], ["H", 0.3513, 0.7858, 0.8707], ["H", 0.9865, 0.3548, 0.8183]]}, "definitions": "The barrier for holes is the channel's valence edge less the insulator's, and that for electrons is the insulator's conduction edge less the channel's. By our own rule, the glass's valence edge passes over one filled level for every 20 anions, which in oxides usually puts it 0.2 to 0.7 eV under the highest, and with nitrogen can put it further. Its conduction edge passes over up to as many empty levels that are spread over fewer than ten atoms.", "run_times": ["r²SCAN and HSE06 on the channel in our DFT code, 2 runs (3 to 12 atoms): 22 to 28 s each on 16 vCPUs (AMD EPYC, Intel Xeon).", "melt, quench and vibrations of the glass with PET-MAD, 6 runs (100 atoms): 1,898 to 2,114 s each on 4 vCPUs (AMD EPYC).", "r²SCAN relaxation of the glass in our DFT code, 6 runs (100 atoms): 199 to 458 s each on 16 vCPUs (AMD EPYC).", "levels of the glass in our DFT code, once with HSE06 and twice with dielectric-dependent PBE0, 6 runs (100 atoms): 321 to 491 s each on 16 vCPUs (AMD EPYC, Intel Xeon).", "melt and quench of the film with PET-MAD, 16 runs (119 atoms): 1,903 to 3,352 s each on 4 vCPUs (AMD EPYC).", "relaxation of the sheet on the film with PET-MAD and D3, 16 runs (155 atoms): 372 to 665 s each on 4 vCPUs (AMD EPYC, Intel Xeon).", "r²SCAN+rVV10 relaxation of the stack in our DFT code, 16 runs (155 atoms): 57 to 175 s each on 16 vCPUs (AMD EPYC, Intel Xeon)."]}